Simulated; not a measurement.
{"formula": "Sc8Ga2Al", "space_group": "Immm", "property": "Bader charges", "method": {"name": "r²SCAN, with Bader's analysis of the density", "program": "our DFT code", "known_error": "In our tests on over 100 crystals, our DFT code's and VASP's mean charges of an element differed by 0.01 e in the median, and by about 0.3 e at most, in perchlorates, where our DFT code's match a calculation with all the electrons."}, "notes": ["Sites are numbered by element in the order of the structure's list, and are given only where an element's atoms differ by 0.05 e or more.", "A Bader charge is not an oxidation state: in a salt it's usually smaller, and in an alloy it also counts how the atoms share the space.", "Our own script averages the atoms' charges, and gives any maximum of the density on a bond between two like atoms of a non-metal or metalloid to those atoms.", "Electrons between the atoms, as in an electride, count as an atom's unless the density has a maximum there.", "The remaining notes are on the crystal's structure and ground state.", "r²SCAN can give a metal moments that are too large, or that the real one lacks, and can choose the wrong order."], "values": {"mean_charges_e": {"Sc": 1.01, "Ga": -2.69, "Al": -2.67}, "charges_of_unlike_sites_e": {"Sc1": 0.87, "Sc2": 0.87, "Sc3": 1.14}, "mean_basin_volumes_Å3": {"Sc": 15.9, "Ga": 36.5, "Al": 38.1}}, "structure": {"cell": {"a": 4.589, "b": 7.482, "c": 13.867}, "sites": [["Sc", "4g", 0, 0.2987, 0], ["Sc", "4i", 0, 0, 0.1488], ["Sc", "8l", 0, 0.2166, 0.3444], ["Ga", "4j", 0.5, 0, 0.3063], ["Al", "2b", 0, 0.5, 0.5]], "relaxed_in": "r²SCAN", "starting_structure": "a calculated one from the Alexandria database"}, "ground_state": {"method": "r²SCAN", "program": "our DFT code", "energy_above_hull_meV_per_atom": 75, "magnetic_order": "antiferromagnetic"}, "run_times": {"this_property": ["Our DFT code, r²SCAN single point with Bader charges (22 atoms, 216 k-points, spin-polarised): 2.5 min on 16 vCPUs (Intel Xeon)."]}}